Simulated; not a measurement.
{"formula": "Rb3K2AuP2", "space_group": "R-3m", "property": "relaxed structure and formation energy", "method": {"name": "r²SCAN+rVV10", "program": "dft"}, "notes": ["A learned potential took the relaxation's first steps, and DFT finished it. No distortion of lower symmetry was looked for, except any that an order of spins or orbitals brings, so the crystal may be unstable against one.", "The values with spin–orbit coupling rest on a further run, with no atom moved. All the others leave it out.", "The hull is built from a list of measured and predicted phases of these elements, in the same method. Most of those were relaxed by a learned potential and then loosely by DFT, which in a few left the potential's cell as it was.", "In our tests the cohesive energies of 22 transition metals missed by 0.4 eV per atom on average, and a compound carries its elements' errors in proportion.", "A label such as Rb1 counts that element's sites, in the structure's order.", "The formation energy is relative to bcc Rb, bcc K, fcc Au and black P (measured enthalpies usually start from red P or else from white P, which lies higher).", "Our list of phases has no other structure of this formula, so none was compared.", "The gap in r²SCAN+rVV10 is typically 20 to 30% too narrow, by our tests."], "structure": {"cell": {"a": 5.712, "c": 26.522}, "sites": [["Rb", "3a", 0, 0, 0], ["Rb", "6c", 0, 0, 0.1339], ["K", "6c", 0, 0, 0.2842], ["Au", "3b", 0, 0, 0.5], ["P", "6c", 0, 0, 0.4093]], "relaxed_in": "r²SCAN+rVV10", "before_relaxation": {"source": "a guess, made by putting other elements into a known structure and scaling its cell", "space_group": "R-3m", "cell": {"a": 5.695, "c": 27.196}, "sites": [["Rb", "3a", 0, 0, 0], ["Rb", "6c", 0, 0, 0.1346], ["K", "6c", 0, 0, 0.2834], ["Au", "3b", 0, 0, 0.5], ["P", "6c", 0, 0, 0.4084]]}}, "values": {"formation_energy_eV_per_atom": -0.477, "energy_above_hull_meV_per_atom": 0, "cohesive_energy_eV_per_atom": 2.38, "band_gap_eV": 1.52, "gap_is_direct": false, "least_direct_gap_eV": 1.79, "density_g_per_cm3": 3.95, "volume_Å3_per_atom": 31.22, "magnetic_order": "none", "formation_energy_with_spin_orbit_eV_per_atom": -0.477, "band_gap_with_spin_orbit_eV": 1.46, "least_direct_gap_with_spin_orbit_eV": 1.74, "dimensions_of_bonding": 3, "is_polar": false, "nearest_neighbours_Å": {"Au–P": 2.41, "K–P": 3.32, "Rb–Au": 3.41, "Rb–K": 3.55}, "neighbours": {"Rb1": "6 K at 3.55 Å, 2 Rb at 3.55 Å and 6 P at 3.86 Å", "Rb2": "3 Au at 3.41 Å, 4 Rb (1 at 3.55 and 3 at 3.73 Å), 3 P at 3.64 Å and 4 K at 3.99 Å", "K": "4 P (1 at 3.32 and 3 at 3.37 Å) and 7 Rb (3 at 3.55 and 4 at 3.99 Å)", "Au": "2 P at 2.41 Å (180° apart) and 6 Rb at 3.41 Å", "P": "1 Au at 2.41 Å, 4 K (1 at 3.32 and 3 at 3.37 Å) and 6 Rb (3 at 3.64 and 3 at 3.86 Å)"}, "lowest_mixture_of_other_formulas": [{"formula": "Rb5AuP2", "space_group": "P6_3/mmc", "share_of_atoms": 0.6, "formation_energy_eV_per_atom": -0.451, "structure_is_by_analogy": true}, {"formula": "K5AuP2", "space_group": "P6_3/mmc", "share_of_atoms": 0.4, "formation_energy_eV_per_atom": -0.489, "structure_is_from": "the Materials Project"}], "energy_above_that_mixture_meV_per_atom": -11}, "notes_on_the_results": {"notes": ["No moments survive from a start with parallel spins.", "The band gap is indirect, from a point near k = (0.16, 0.01, 1.3) to Γ. The least direct gap lies at Γ. Here k is in the reciprocal axes of the conventional cell."], "on_the_method": {"known_error": "On compounds with a large volume per atom in our tests, it missed measured formation enthalpies by 0.06 eV per atom and volumes by 1.7% on average. Its competing phases and elements may have used any of our builds. Put on one zero, their energies agreed within 0.13 meV per atom in nine of ten, but about one magnetic run in fifty ended in another state."}}, "run_times": {"relaxation_and_ground_state": ["The learned potential PET-MAD, first guess at the structure, which DFT may not use (8 atoms): 16 s on 4 vCPUs (Intel Xeon).", "r²SCAN+rVV10 single point, 3 runs (8 atoms): from 8 s (32 k-points, spin-polarised) to 17 s (196 k-points) on 4 vCPUs (Intel Xeon), summing to 33 s.", "r²SCAN+rVV10 relaxation (8 atoms, 32 k-points, 4 steps): 16 s on 4 vCPUs (Intel Xeon).", "r²SCAN+rVV10 single point with band energies, 5 runs (8 atoms, 32 k-points): from 7 s (bands at 19 k-points) to 19 s (bands at 47 k-points) on 4 vCPUs (Intel Xeon), summing to 60 s.", "r²SCAN+rVV10+SOC single point with band energies (8 atoms, 36 k-points, bands at 8 k-points): 9 s on 16 vCPUs (Intel Xeon).", "Together these used 11 vCPU-minutes."]}}